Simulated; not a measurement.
{"formula": "Ca2LaNi", "space_group": "Cmcm", "property": "plasma frequency and Fermi velocity", "method": {"name": "r²SCAN", "program": "The DFT code and BoltzTraP2 26.3.1", "known_error": "In our tests on 28 metals, its plasma frequencies missed the measured ones by 13% in the median and were mostly too high, most of all in the magnets Fe and FeSn, at 1.7 and 2.6 times the measured."}, "notes": ["BoltzTraP2 interpolated the bands from 396 irreducible k-points. The sums over the Fermi surface are at 300 K, without spin–orbit coupling. The plasma frequency is Drude's, unscreened. All electrons are taken to have one mean free path λ, which isn't calculated. Correlations that make electrons heavier are left out.", "These are the figures of the magnetic order that is given, and can change much with that order."], "caution": "The crystal's structure or ground state is in some doubt; see the notes after the results.", "structure": {"cell": {"a": 3.824, "b": 12.923, "c": 10.165}, "sites": [["Ca", "8f", 0, 0.1442, 0.0733], ["La", "4c", 0, 0.4042, 0.25], ["Ni", "4c", 0, 0.7652, 0.25]], "relaxed_in": "r²SCAN", "starting_structure": "a calculated one from the Alexandria database"}, "values": {"plasma_frequency_eV": 2.13, "rms_fermi_velocity_1e5_m_per_s": 2.36, "resistivity_times_mean_free_path_1e-16_ohm_m2": 27.5, "lowest_plasma_frequency_eV": 1.98, "highest_plasma_frequency_eV": 2.32, "resistivity_times_mean_free_path_along_best_axis_1e-16_ohm_m2": 23.2, "resistivity_times_mean_free_path_along_worst_axis_1e-16_ohm_m2": 32.8, "spin_polarisation_of_current_percent": -13}, "ground_state": {"method": "r²SCAN", "program": "dft", "energy_above_hull_meV_per_atom": 53, "magnetic_order": "ferromagnetic", "kind_of_order_is_decided_in_this_method": false}, "notes_on_the_results": {"notes": ["The plasma frequency is 2.32 eV along a, 2.07 along c and 1.98 along b, with a root mean square of 2.13.", "The resistivity times λ is 23.2 × 10⁻¹⁶ Ω m² along a, 28.3 along c and 32.8 along b, with a harmonic mean of 27.5.", "The mean plasma frequency is 1.40 eV for the majority spin and 1.60 eV for the minority spin, which add in squares. In these sums the two spins have 0.58 and 0.40 states per eV and atom, with root-mean-square velocities of 2.02 and 2.77 × 10⁵ m/s. With one relaxation time, the current's spin polarisation is 13%, in favour of the minority spin.", "The remaining notes are on the crystal's structure and ground state.", "The magnetic order is undecided, since a rougher run with opposed spins, which are slight within the atomic spheres, ended near or below parallel spins and wasn't followed up. DFT often gives a metal weak moments that the real one lacks, so this one's may not be real."]}, "run_times": {"this_property": ["r²SCAN single point with band energies, 5 runs (8 atoms, 432 k-points, spin-polarised): from 33 s (bands at 66 k-points) to 52 s (bands at 320 k-points) on 16 vCPUs (AMD EPYC), summing to 3.7 min.", "BoltzTraP2, band interpolation and Boltzmann transport, 3 runs (8 atoms, 13 bands): from 5 s (66 irreducible k-points) to 6 s (396 irreducible k-points) on 4 vCPUs (AMD EPYC), summing to 16 s.", "Together these used 60 vCPU-minutes."]}}